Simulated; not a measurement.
{"formula": "C12H13CdI2N5", "space_group": "P-1", "property": "Bader charges", "method": {"name": "r²SCAN+rVV10, with Bader's analysis of the density", "program": "our DFT code", "known_error": "In our tests on over 100 crystals, our DFT code's and VASP's mean charges of an element differed by 0.01 e in the median, and by about 0.3 e at most, in perchlorates, where our DFT code's match a calculation with all the electrons."}, "notes": ["Sites are numbered by element in the order of the structure's list, and are given only where an element's atoms differ by 0.05 e or more.", "A Bader charge is not an oxidation state: in a salt it's usually smaller, and in an alloy it also counts how the atoms share the space.", "Our own script averages the atoms' charges, and gives any maximum of the density on a bond between two like atoms of a non-metal or metalloid to those atoms.", "The values leave out spin–orbit coupling.", "The remaining notes are on the crystal's structure and ground state.", "In a crystal of molecules, the gap in r²SCAN+rVV10 was typically 35 to 45% narrower than by G₀W₀ in our tests.", "With spin–orbit coupling a gap in r²SCAN+rVV10 is usually too narrow, so it needn't be nearer the real one than the gap without."], "caution": "The crystal's structure or ground state is in some doubt; see the notes after the results.", "values": {"mean_charges_e": {"Cd": 0.99, "C": 0.28, "N": -0.85, "H": 0.08, "I": -0.55}, "charges_of_unlike_sites_e": {"C1": 0.72, "C2": 0.44, "C3": 0.33, "C4": 1.06, "C5": -0.02, "C6": 0.05, "C7": 0.38, "C8": -0.03, "C9": 0.42, "C10": 0.02, "C11": -0.03, "C12": 0.0, "N1": -1.32, "N2": -1.32, "N3": -0.06, "N4": -0.85, "N5": -0.69, "H1": 0.13, "H2": 0.12, "H3": 0.12, "H4": 0.05, "H5": 0.01, "H6": 0.12, "H7": 0.08, "H8": 0.04, "H9": 0.09, "H10": 0.01, "H11": 0.08, "H12": 0.04, "H13": 0.11}, "mean_basin_volumes_Å3": {"Cd": 20.4, "C": 10.1, "N": 12.3, "H": 6.7, "I": 53.6}}, "structure": {"cell": {"a": 7.717, "b": 9.921, "c": 11.088, "alpha": 78.42, "beta": 86.73, "gamma": 78.69}, "sites": [["Cd", "2i", 0.2293, 0.2224, 0.2629], ["C", "2i", 0.0088, 0.2201, 0.7648], ["C", "2i", 0.0785, 0.8252, 0.537], ["C", "2i", 0.1234, 0.8349, 0.4157], ["C", "2i", 0.1279, 0.2463, 0.5469], ["C", "2i", 0.247, 0.4655, 0.5502], ["C", "2i", 0.2858, 0.3057, 0.5631], ["C", "2i", 0.3015, 0.6731, 0.1705], ["C", "2i", 0.351, 0.3998, 0.8973], ["C", "2i", 0.3808, 0.5316, 0.1775], ["C", "2i", 0.3922, 0.7823, 0.1276], ["C", "2i", 0.4331, 0.2578, 0.9066], ["C", "2i", 0.4416, 0.5077, 0.8555], ["N", "2i", 0.008, 0.2101, 0.6366], ["N", "2i", 0.0774, 0.2241, 0.4412], ["N", "2i", 0.1048, 0.5366, 0.2362], ["N", "2i", 0.1309, 0.6684, 0.2086], ["N", "2i", 0.2525, 0.454, 0.2178], ["H", "2i", 0.0115, 0.8784, 0.1769], ["H", "2i", 0.1346, 0.2427, 0.786], ["H", "2i", 0.146, 0.8511, 0.6093], ["H", "2i", 0.1525, 0.4985, 0.6204], ["H", "2i", 0.1927, 0.5165, 0.4601], ["H", "2i", 0.2332, 0.8701, 0.3624], ["H", "2i", 0.2133, 0.4241, 0.9256], ["H", "2i", 0.3446, 0.2566, 0.6523], ["H", "2i", 0.3304, 0.8916, 0.1197], ["H", "2i", 0.3685, 0.5024, 0.5606], ["H", "2i", 0.3566, 0.1773, 0.943], ["H", "2i", 0.3846, 0.2739, 0.4943], ["H", "2i", 0.3797, 0.6167, 0.8498], ["I", "2i", -0.0001, 0.1831, 0.1001], ["I", "2i", 0.4439, 0.9388, 0.7174]], "relaxed_in": "r²SCAN+rVV10", "starting_structure": "a measured one from the Crystallography Open Database"}, "ground_state": {"method": "r²SCAN+rVV10", "program": "our DFT code", "energy_above_hull_meV_per_atom": 212, "magnetic_order": "none"}, "notes_on_the_results": {"notes": ["The basins leave out 3% of the cell, where the density is under 0.001 electrons per bohr³.", "The remaining notes are on the crystal's structure and ground state.", "The ground state's band edges weren't searched for again with spin–orbit coupling, so its gap with that may be too wide."]}, "run_times": {"this_property": ["Our DFT code, r²SCAN+rVV10 single point with Bader charges (66 atoms, 60 k-points): 65 s on 16 vCPUs (Intel Xeon)."]}}